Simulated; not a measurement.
{"formula": "LaPd2Bi2", "space_group": "P2_1/m", "property": "electric field gradients and quadrupole couplings", "method": {"name": "r²SCAN+rVV10", "program": "our DFT code", "known_error": "In our tests on 74 crystals, 83 quadrupole couplings of various elements lay typically 10% from the measured ones, and within 25% four times in five, though small ones can be far off."}, "notes": ["The gradients are for atoms at rest. Vzz is the tensor's principal value of largest size. A coupling is the size of eQVzz/h, for the isotope's tabulated quadrupole moment Q (Stone, IAEA, INDC(NDS)-0833, 2021, and for Bi arXiv:2503.19488). A site's number counts its element's sites in the structure's order. The gradients are calculated with harder PAW data than usual, which can change the gradients at elements other than Bi by about a tenth.", "Spin–orbit coupling is left out, which can move the gradients at and beside Bi. In our tests it moved some heavy elements' by next to nothing, and Bi's in Bi₂Se₃ by over half."], "caution": "Some of these results are doubtful; see the notes after them.", "structure": {"cell": {"a": 4.814, "b": 4.794, "c": 10.616, "beta": 90.64}, "sites": [["La", "2e", 0.2292, 0.25, 0.2345], ["Pd", "2e", 0.2462, 0.25, 0.6278], ["Pd", "2e", 0.8167, 0.25, 0.007], ["Bi", "2e", 0.3063, 0.25, 0.8765], ["Bi", "2e", 0.7466, 0.25, 0.4995]], "relaxed_in": "r²SCAN+rVV10", "starting_structure": "a calculated one from the Alexandria database"}, "values": {"sites": {"La": {"Vzz_1e21_V_per_m2": -1.81, "asymmetry": 0.93, "isotope": "139La", "quadrupole_coupling_size_MHz": 9.0, "highest_NQR_line_MHz": 1.75}, "Pd1": {"Vzz_1e21_V_per_m2": -1.15, "asymmetry": 0.29, "isotope": "105Pd", "quadrupole_coupling_size_MHz": 18.4, "highest_NQR_line_MHz": 5.42}, "Pd2": {"Vzz_1e21_V_per_m2": -2.56, "asymmetry": 0.8, "isotope": "105Pd", "quadrupole_coupling_size_MHz": 40.8, "highest_NQR_line_MHz": 11.1}, "Bi1": {"Vzz_1e21_V_per_m2": -6.93, "asymmetry": 0.84, "Vzz_axis": "at 78° to its shortest bond (to Pd)", "isotope": "209Bi", "quadrupole_coupling_size_MHz": 70.7, "highest_NQR_line_MHz": 11.1}, "Bi2": {"Vzz_1e21_V_per_m2": -35.8, "asymmetry": 0.09, "Vzz_axis": "along c", "isotope": "209Bi", "quadrupole_coupling_size_MHz": 365, "highest_NQR_line_MHz": 60.8}}}, "ground_state": {"method": "r²SCAN+rVV10", "program": "our DFT code", "energy_above_hull_meV_per_atom": 56, "magnetic_order": "none"}, "notes_on_the_results": {"notes": ["By Löwdin's projections, Bi1's p orbital along the axis of Vzz holds 1.20 electrons, and the two across it 1.17 each on average; Bi2's p orbital along the axis of Vzz holds 1.26 electrons, and the two across it 1.05 each on average. These counts move charge from anions to cations, so they compare only between sites with like neighbours, and to about 0.03 electron. In our tests such counts followed large changes of a gradient, but not always those of about 10%.", "The gradient at Pd1 and Pd2 is what is left of large parts that cancel. In our repeats of gradients over 0.3 × 10²¹ V/m² that passed our other checks, our DFT code's and VASP's sizes differed by over a quarter at 3 of 36 sites of Pd and 12 of 55 of Pt.", "At La, Pd1 and Pd2, a coarser mesh of k-points may change the gradient by up to a quarter, or by 0.04 × 10²¹ V/m² where it is small.", "Where the asymmetry is near 1, Vzz's sign and axis say little."]}, "run_times": {"this_property": ["Our DFT code, r²SCAN+rVV10 single point with electric field gradients, 2 runs (10 atoms, 800 eV cutoff): 2.5 min (770 k-points) and 4.0 min (1,584 k-points) on 16 vCPUs (AMD EPYC).", "Our DFT code, r²SCAN+rVV10 single point (10 atoms, 360 k-points): 18 s on 16 vCPUs (AMD EPYC).", "Together these used 1.8 vCPU-hours."]}}